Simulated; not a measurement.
{"formula": "Ag2SnSe3", "space_group": "Imm2", "property": "surface energy and work function", "of": {"face": "(0 1 1)", "terminations": ["half a plane of Ag, with Se at 0.59 Å beneath it as cut", "half a plane of Ag, with Se at 1.36 Å beneath it as cut"]}, "method": {"name": "r²SCAN+rVV10 on a slab", "program": "dft"}, "notes": ["The cut leaves half of one plane on each side, and a face that ends in a whole plane can have very different values.", "The cut breaks 10.1 Ag–Se (2.61 to 2.66 Å) bonds per nm², for the two new faces together.", "The slab's two sides differ, so its energy and stress are their means, and any pair of numbers is in the order of the terminations.", "The slab is bare and stoichiometric. A learned potential (PET-OMat) chose its cut and starting positions, from which r²SCAN+rVV10 relaxed it, with its middle held.", "The values leave out spin–orbit coupling.", "The remaining notes are on the crystal's structure and ground state.", "r²SCAN+rVV10 puts Cu's and Ag's filled d levels too high, so such a compound's gap is typically 0.6 to 1.1 eV too narrow, and can close."], "caution": "Some of these results are doubtful; see the notes after them.", "values": {"mean_surface_energy_J_per_m2": null, "work_function_eV": null}, "structure": {"cell": {"a": 4.216, "b": 12.638, "c": 6.156}, "sites": [["Ag", "4d", 0, 0.3357, 0], ["Sn", "2a", 0, 0, 0.0338], ["Se", "2b", 0, 0.5, 0.2707], ["Se", "4d", 0, 0.1679, 0.2512]], "relaxed_in": "r²SCAN+rVV10", "starting_structure": "a calculated one from the Open Quantum Materials Database", "slab": {"atoms": 36, "thickness_A": 16.6, "surface_cell": {"a": 7.34, "b": 8.43, "gamma": 106.7}}}, "ground_state": {"method": "r²SCAN+rVV10", "program": "dft", "energy_above_hull_meV_per_atom": 34, "magnetic_order": "none"}, "notes_on_the_results": {"notes": ["More than 3.5 Å below the face, neighbouring atoms move 0.5 Å against each other as the slab relaxes, so it may no longer be a piece of this crystal. So its figures are unreliable, and none is given as a value.", "The remaining notes are on the crystal's structure and ground state.", "Another structure of this formula, one built by analogy in space group Cc, lies 16 meV per atom below the crystal."], "on_the_method": {"known_error": "None applies, since it gives no value."}}, "run_times": {"this_property": ["The learned potential PET-OMat, first guess at the structure, which DFT may not use (6 atoms): 10 s on 4 vCPUs (AMD EPYC).", "The learned potential PET-OMat, screening and relaxations of candidate slabs, 3 runs (at most 112 atoms): from 36 s (1 face) to 3.1 min (14 faces) on 16 vCPUs (AMD EPYC), summing to 4.8 min.", "r²SCAN+rVV10 relaxation in a fixed cell, 5 runs (cell with vacuum): from 49 s (18 atoms, 54 k-points, 5 steps) to 6.5 min (48 atoms, 20 k-points, 11 steps) on 16 vCPUs (AMD EPYC), summing to 17 min.", "r²SCAN+rVV10 single point, 10 runs: from 37 s (6 atoms, 1,287 k-points) to 3.0 min (48 atoms, 40 k-points, cell with vacuum) on 16 vCPUs, summing to 16 min.", "r²SCAN+rVV10 single point with band energies (24 atoms, 72 k-points, bands at 20 k-points, cell with vacuum): 2.7 min on 16 vCPUs (AMD EPYC).", "Together these used 11 vCPU-hours.", "These runs were for 5 cuts of its faces together."]}}